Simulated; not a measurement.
{"formula": "CsH2PO4", "space_group": "P2_1/m", "property": "sound speeds, the Debye temperature, and rough estimates of the thermal conductivity", "method": {"name": "Christoffel's equation for sound, starting from the crystal as relaxed in vdW-DF3-opt2", "program": "VASP 6.6.1", "run_in": "vdW-DF3-opt2", "by_quantity": ["Debye temperature, longitudinal speed of sound, transverse speed of sound: vdW-DF3-opt2, from the elastic constants"], "in_general": "The elastic constants, from strained cells in the ground state's own method, give the speeds and the Debye temperature. Cahill's model gives the conductivity of a glass, and Slack's formula a rough one for the crystal, with no scattering calculated and the anharmonicity guessed from Poisson's ratio. In our test on 51 measured crystals, with r²SCAN's elastic constants, Slack's was typically off by a factor of 2.6, either way. The ground state's own program gives the stresses. Our own scripts fit the elastic constants to them, and apply the published formulas.", "caveats": ["In the real crystal, the H of each of the shortest hydrogen bonds lies in one of two places at random. Here it lies midway between them."]}, "caution": "Some of these results are doubtful; see the notes after them.", "structure": {"cell": {"a": 4.912, "b": 6.222, "c": 7.82, "beta": 108.53}, "sites": [["Cs", "2e", 0.4733, 0.25, 0.737], ["H", "2a", 0, 0, 0], ["H", "2e", 0.6747, 0.25, 0.3576], ["P", "2e", 0.0275, 0.25, 0.2371], ["O", "2e", 0.3504, 0.25, 0.3233], ["O", "2e", 0.8934, 0.25, 0.3972], ["O", "4f", 0.0881, 0.5449, 0.8769]], "relaxed_in": "vdW-DF3-opt2", "starting_structure": "a calculated one from the Materials Project"}, "values": {"longitudinal_sound_speed_of_a_polycrystal_in_km/s": 3.53, "shear_sound_speed_of_a_polycrystal_in_km/s": 1.87, "Debye_mean_of_the_sound_speeds_in_km/s": 2.0, "highest_sound_speed_in_any_direction_in_km/s": 5.21, "lowest_sound_speed_in_any_direction_in_km/s": 1.26, "acoustic_impedance_of_a_polycrystal_in_MRayl": 11.9, "Debye_temperature_from_the_elastic_constants_in_K": 246, "least_lattice_thermal_conductivity_at_300_K_by_Cahill's_model_in_W/(m_K)": 0.66, "lattice_thermal_conductivity_at_300_K_by_Slack's_formula_in_W/(m_K)": 0.5}, "notes_on_the_results": {"notes": ["Sound, from the elastic constants by VASP's vdW-DF3-opt2: in a polycrystal 3.53 km/s lengthwise and 1.87 in shear, from a bulk modulus of 26.2 GPa, a shear modulus of 11.8 GPa and a density of 3.37 g/cm³. Its acoustic impedance is 11.9 MRayl.", "The three waves' speeds in km/s are 5.20, 1.75 and 1.32 along a; 3.37, 1.96 and 1.52 along b; 3.24, 1.89 and 1.85 along c. Over all directions they range from 1.26 to 5.21.", "Debye temperature: 246 K, from a mean speed of 2.00 km/s, which is over the single crystal's directions and weights the slowest waves most.", "Cahill's model gives 0.66 W/(m K) at 300 K for the conductivity that its lattice would have as a glass, which is roughly the least that it could have.", "Slack's formula gives 0.52 W/(m K) at 300 K, for 16 atoms in the primitive cell and a Grüneisen parameter of 1.80, which is only guessed from Poisson's ratio, 0.30. No scattering of phonons was calculated. That is under the value for a glass, so one of the two estimates has failed here."]}, "run_times": {"this_calculation": ["The learned potential PET-OMat, finite-difference Hessian to precondition DFT's relaxation, 9 runs (16 atoms): 8 to 11 s each on 4 vCPUs, summing to 88 s.", "VASP, vdW-DF3-opt2 relaxation in a fixed cell for the elastic constants, 9 runs (16 atoms, 90 k-points): from 2.5 min to 5.9 min (both of those: 4 steps) on 32 vCPUs, summing to 36 min.", "Together these used 19 vCPU-hours."]}}